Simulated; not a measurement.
{"formula": "HgP2", "space_group": "Pna2_1", "property": "Seebeck coefficient against doping and temperature", "of": {"carriers": "electrons"}, "method": {"name": "Boltzmann equation at a constant relaxation time, on HSE06's bands with spin–orbit coupling, as our own script fitted them to its levels and r²SCAN's", "program": "The DFT code and BoltzTraP2 26.3.1", "known_error": "In our only tests with gaps over 1 eV in r²SCAN, on three oxides and TiCoSb, whose gaps reach 2.2 eV, it fell short of all 14 measured coefficients, typically by a third. Our checks add no k-points between the lines that a note describes, so a value can occasionally be off by several times what they show, above all where many bands cross near an edge, as in a supercell."}, "notes": ["Each mass is that of one parabolic band with as many electrons and the same conductivity or Seebeck coefficient.", "The values without an axis are for grains of all orientations side by side.", "While one sign of carrier conducts, the coefficient depends on how the relaxation time changes with energy, and not on its length. The second set of values has scattering in proportion to the density of states, which in doped crystals missed measurements by more, nearly always falling short, and sometimes had the wrong sign.", "The highest power factor is sought among the dopings of 10¹⁷ to 10²¹ per cm³ that give the coefficient the carriers' own sign, and leave the Fermi level within 0.5 eV of the gap.", "Doping only moves the Fermi level in the static crystal's bands, which is crude at 10²¹ per cm³. Phonon drag and polarons are left out, and whether the crystal can be so doped or so heated isn't calculated.", "The remaining notes are on the crystal's structure and ground state.", "The gap in r²SCAN is typically 20 to 30% too narrow, by our tests."], "values": {"net_doping_per_cm3": [1e+18, 1e+19, 1e+20, 1e+21], "seebeck_coefficient_microvolt_per_K": {"300 K": [-543, -348, -177, -54], "600 K": [-655, -458, -266, -106], "900 K": [-715, -517, -322, -146]}, "seebeck_coefficient_with_scattering_by_density_of_states_microvolt_per_K": {"300 K": [-420, -232, -94, -26], "600 K": [-562, -366, -185, -57], "900 K": [-635, -437, -246, -87]}, "seebeck_coefficient_by_axis_microvolt_per_K": {"a": {"300 K": [-541, -348, -183, -51], "600 K": [-659, -462, -270, -108], "900 K": [-719, -521, -325, -148]}, "b": {"300 K": [-543, -349, -174, -51], "600 K": [-651, -453, -261, -104], "900 K": [-711, -513, -318, -144]}, "c": {"300 K": [-543, -349, -176, -60], "600 K": [-657, -459, -268, -107], "900 K": [-717, -519, -323, -146]}}, "conductivity_over_relaxation_time_1e18_per_ohm_m_s": {"300 K": [0.052, 0.51, 4.6, 32], "600 K": [0.04, 0.4, 3.8, 31], "900 K": [0.034, 0.34, 3.3, 28]}, "conductivity_over_relaxation_time_by_axis_1e18_per_ohm_m_s": {"a": {"300 K": [0.041, 0.4, 3.6, 27], "600 K": [0.032, 0.32, 3.1, 26], "900 K": [0.028, 0.28, 2.7, 24]}, "b": {"300 K": [0.057, 0.56, 5.1, 33], "600 K": [0.043, 0.43, 4.1, 32], "900 K": [0.036, 0.36, 3.5, 29]}, "c": {"300 K": [0.057, 0.56, 5.0, 37], "600 K": [0.044, 0.44, 4.2, 35], "900 K": [0.038, 0.37, 3.7, 32]}}, "undoped_seebeck_coefficient_microvolt_per_K": {"900 K": 27}, "undoped_seebeck_coefficient_with_scattering_by_density_of_states_microvolt_per_K": {"900 K": null}, "undoped_seebeck_coefficient_by_axis_microvolt_per_K": {"a": {"900 K": 169}, "b": {"900 K": -119}, "c": {"900 K": 34}}, "undoped_conductivity_over_relaxation_time_1e18_per_ohm_m_s": {"900 K": 9e-05}, "undoped_conductivity_over_relaxation_time_by_axis_1e18_per_ohm_m_s": {"a": {"900 K": 8.3e-05}, "b": {"900 K": 8.6e-05}, "c": {"900 K": 0.0001}}, "undoped_carriers_of_each_sign_per_cm3": {"900 K": 1300000000000000.0}, "fermi_level_above_the_conduction_band_bottom_eV": {"300 K": [-0.09, -0.03, 0.05, 0.19], "600 K": [-0.25, -0.13, -0.01, 0.17], "900 K": [-0.44, -0.27, -0.08, 0.14]}, "conductivity_mass_in_electron_masses": {"300 K": [0.54, 0.55, 0.62, 0.87], "600 K": [0.71, 0.71, 0.74, 0.92], "900 K": [0.84, 0.84, 0.86, 1.0]}, "seebeck_mass_in_electron_masses": {"300 K": [1.5, 1.5, 1.7, 1.8], "600 K": [1.8, 1.8, 1.8, 1.9], "900 K": [1.9, 1.9, 1.9, 2.0]}, "highest_power_factor_over_relaxation_time_1e10_W_per_m_K2_s": {"300 K": 15, "600 K": 37, "900 K": 60}, "doping_at_that_power_factor_per_cm3": {"300 K": 2e+20, "600 K": 5e+20, "900 K": 9e+20}, "seebeck_coefficient_at_that_power_factor_microvolt_per_K": {"300 K": -136, "600 K": -147, "900 K": -154}, "gap_of_these_bands_eV": 1.92}, "structure": {"cell": {"a": 9.863, "b": 5.447, "c": 5.154}, "sites": [["Hg", "4a", 0.1582, 0.1092, 0], ["P", "4a", 0.0082, 0.7289, 0.1547], ["P", "4a", 0.1195, 0.437, 0.3492]], "relaxed_in": "r²SCAN", "starting_structure": "a calculated one from the Open Quantum Materials Database"}, "ground_state": {"method": "r²SCAN", "program": "dft", "energy_above_hull_meV_per_atom": null, "magnetic_order": "none"}, "notes_on_the_results": {"notes": ["The bands are r²SCAN's, corrected by a fit to HSE06's own levels at 50 k-points. Near the edges the fit misses a point that is left out of it by about 15 meV, on average.", "The bands have a gap of 1.92 eV, against a gap of 1.46 eV in r²SCAN with spin–orbit coupling.", "Within 0.3 eV of their bottom, the conduction bands have minima at a point near k = (0.5, 0.5, 0.46) (2 valleys), at a point near k = (0.5, 0.12, 0.1) (4 valleys, with one spin, 0.01 eV higher), at the zone-boundary point k = (0.5, 0.5, 0.5) (one valley, 0.02 eV higher), at a point near k = (0.5, 0.11, 0.1) (4 valleys, with one spin, 0.06 eV higher) and further off at other points. Here k is in the reciprocal axes of the conventional cell. Valleys with a barrier of under 15 meV between them count as one. Where the coupling parts the spins, a valley that is named for a point may lie beside it. Where two bands cross, the interpolation can make the crossing look like a valley.", "The sums count the calculated bands' states within 1.2 eV of the band edges, with BoltzTraP2's limit on the Fermi function's argument (fd._FD_XMAX) set to 60. For the second set, our script finds the mean squared velocity at each energy in bins of 0.005 meV, on up to eight randomly shifted k-meshes.", "BoltzTraP2 interpolated the bands from 1,119 k-points that symmetry leaves distinct, and misses further points near the edges by about 4 meV. The crystal's lattice planes lie up to 9.9 Å apart, so each k-point near a band edge was put on a line of 12 across the zone, at right angles to those planes. As a check, the sums were repeated with lines of half as many, and with a Fourier series that is smoother from one line to the next, each time with other random shifts. That changes the given tables of Seebeck coefficients and conductivities by 4% or less, with a coefficient's size taken as at least 86 μV/K and at most 500. Any that it changes by over 5%, or doesn't give, is null, as is an axis's coefficient wherever its conductivity is. So is any mass or power factor that rests on one, or itself changes by over 10%, or whose best doping isn't settled.", "The undoped values hang on the gap, and the coefficient above all on the assumption that electrons and holes have the same relaxation time. At 900 K they hold only for a perfect crystal, since a real one's defects can outnumber so few carriers. At 300 and 600 K so few carriers cross the gap that they aren't given."]}, "run_times": {"this_property": ["r²SCAN+SOC single point with band energies, 17 runs (12 atoms, 36 k-points): from 10 s (bands at 7 k-points) to 72 s (bands at 106 k-points) on 16 vCPUs, summing to 12 min.", "Gaussian-process model of a hybrid's correction to the bands, 4 runs: 3 to 5 s each on 4 vCPUs (AMD EPYC), summing to 17 s.", "HSE06+SOC single point with band energies, 3 runs (12 atoms, 18 k-points, light settings): from 3.6 min (bands at 12 k-points) to 5.5 min (bands at 18 k-points) on 16 vCPUs (AMD EPYC), summing to 13 min.", "BoltzTraP2, band interpolation and Boltzmann transport, 3 runs (12 atoms, 22 bands): from 39 s (1,119 irreducible k-points) to 62 s (875 irreducible k-points) on 4 vCPUs (AMD EPYC), summing to 2.5 min.", "BoltzTraP2, band interpolation and search for valleys (12 atoms, 22 bands, 486 irreducible k-points): 12 s on 4 vCPUs (AMD EPYC).", "Together these used 7.0 vCPU-hours."]}}